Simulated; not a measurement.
{"formula": "Zr2Rh2In3", "space_group": "C2/m", "property": "electric field gradients and quadrupole couplings", "method": {"name": "r²SCAN", "program": "dft", "known_error": "In our tests on 74 crystals, 83 quadrupole couplings of various elements lay typically 10% from the measured ones, and within 25% four times in five, though small ones can be far off."}, "notes": ["The gradients are for atoms at rest. Vzz is the tensor's principal value of largest size. A coupling is the size of eQVzz/h, for the isotope's tabulated quadrupole moment Q (Stone, IAEA, INDC(NDS)-0833, 2021). A site's number counts its element's sites in the structure's order.", "Spin–orbit coupling is left out, which can move the gradients at and beside In. In our tests it moved some heavy elements' by next to nothing, and Bi's in Bi₂Se₃ by over half."], "caution": "Some of these results are doubtful; see the notes after them.", "values": {"sites": {"Zr": {"Vzz_1e21_V_per_m2": 2.95, "asymmetry": 0.9, "isotope": "91Zr", "quadrupole_coupling_size_MHz": 12.6, "highest_NQR_line_MHz": 3.38}, "Rh": {"Vzz_1e21_V_per_m2": 5.11, "asymmetry": 0.66}, "In1": {"Vzz_1e21_V_per_m2": 18.6, "asymmetry": 0.82, "Vzz_axis": "at 86° to its shortest bond (to Rh)", "isotope": "115In", "quadrupole_coupling_size_MHz": 348, "highest_NQR_line_MHz": 54.7}, "In2": {"Vzz_1e21_V_per_m2": -6.62, "asymmetry": 0.48, "Vzz_axis": "towards a neighbouring In", "isotope": "115In", "quadrupole_coupling_size_MHz": 124, "highest_NQR_line_MHz": 20.2}}}, "structure": {"cell": {"a": 9.932, "b": 4.245, "c": 7.087, "beta": 111.27}, "sites": [["Zr", "4i", 0.3444, 0, 0.2001], ["Rh", "4i", 0.3419, 0, 0.8168], ["In", "2a", 0, 0, 0], ["In", "4i", 0.1241, 0, 0.4451]], "relaxed_in": "r²SCAN", "starting_structure": "a calculated one from the Alexandria database"}, "ground_state": {"method": "r²SCAN", "program": "dft", "energy_above_hull_meV_per_atom": 76, "magnetic_order": "none"}, "notes_on_the_results": {"notes": ["By Löwdin's projections, In1's p orbital along the axis of Vzz holds 0.70 electrons, and the two across it 0.85 each on average; In2's p orbital along the axis of Vzz holds 0.82 electrons, and the two across it 0.77 each on average. These counts move charge from anions to cations, so they compare only between sites with like neighbours, and to about 0.03 electron. In our tests an imbalance of under 0.2 electron followed the gradient poorly.", "At Zr and Rh, a coarser mesh of k-points may change the gradient by up to a quarter, or by 0.04 × 10²¹ V/m² where it is small.", "Where the asymmetry is near 1, Vzz's sign and axis say little."]}, "run_times": {"this_property": ["r²SCAN single point with electric field gradients, 2 runs (7 atoms): 17 s (1,470 k-points) and 35 s (2,916 k-points) on 16 vCPUs (Intel Xeon).", "r²SCAN single point (7 atoms, 756 k-points): 15 s on 16 vCPUs (Intel Xeon).", "Together these used 18 vCPU-minutes."]}}